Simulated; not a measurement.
{"formula": "Mn3Pd4Sn", "space_group": "I4/mmm", "property": "Mössbauer parameters", "of": {"nucleus": "119Sn"}, "method": {"name": "r²SCAN", "program": "dft", "known_error": "In our tests its isomer shifts missed 27 measured ones by 0.12 mm/s on average, and its splittings were typically a quarter off, and too large for tin(II)."}, "notes": ["The parameters are for atoms at rest. Velocities are for the γ ray of 23.87 keV. The splitting has the sign of eQVzz, for the excited level's tabulated quadrupole moment Q of −132 mb (Stone, IAEA, INDC(NDS)-0833, 2021).", "The hyperfine field rests on the calculated magnetic order, leaves out its orbital and dipolar parts, and isn't given as a value. At Sb in Pd₂MnSb it was 15% too large (Phys. Rev. C 13, OSTI 7362589).", "The isomer shift is against CaSnO₃ or SnO₂, from the density at the nucleus by a straight line that is fitted to the measured shifts of 27 sites. How well it ranks similar crystals hasn't been tested.", "Spin–orbit coupling is left out, which can move the gradients at and beside Sn. In our tests it moved some heavy elements' by next to nothing, and Bi's in Bi₂Se₃ by over half.", "The gradients are those of the magnetic state, whose order, uneven filling of the orbitals or slight distortion can give a site a gradient or an asymmetry that the structure's symmetry forbids.", "The remaining notes are on the crystal's structure and ground state.", "r²SCAN can give a metal moments that are too large, or that the real one lacks, and can choose the wrong order.", "r²SCAN's large moments on Mn made several metals' volumes over 5% too large in our tests."], "caution": "The crystal's structure or ground state is in some doubt; see the notes after the results.", "structure": {"cell": {"a": 4.136, "c": 14.559}, "sites": [["Mn", "2a", 0, 0, 0], ["Mn", "4e", 0, 0, 0.2499], ["Pd", "8g", 0, 0.5, 0.1286], ["Sn", "2b", 0, 0, 0.5]], "relaxed_in": "r²SCAN", "starting_structure": "a calculated one from the Alexandria database"}, "values": {"sites": {"Sn": {"isomer_shift_mm_per_s": 1.51, "quadrupole_splitting_mm_per_s": -0.03, "Vzz_1e21_V_per_m2": 0.39, "asymmetry": 0, "Vzz_axis": "along c", "contact_hyperfine_field_T": null}}}, "ground_state": {"method": "r²SCAN", "program": "dft", "energy_above_hull_meV_per_atom": 33, "magnetic_order": "ferrimagnetic", "kind_of_order_is_decided_in_this_method": false}, "notes_on_the_results": {"notes": ["At Sn the calculation gives a contact hyperfine field of +2.9 T, counted as positive along the crystal's net spin moment.", "By Löwdin's projections, Sn's valence shell holds 1.45 s and 3.15 p electrons, of which the p orbital along the axis of Vzz holds 1.04 electrons, and the two across it 1.06 each on average. These counts move charge from anions to cations, so they compare only between sites with like neighbours, and to about 0.03 electron. In our tests an imbalance of under 0.2 electron followed the gradient poorly. In a few test crystals an s electron was worth about +3.6 mm/s of shift, and a p electron −0.4.", "The remaining notes are on the crystal's structure and ground state.", "The crystal's relaxation moved far from the starting structure.", "The magnetic order is undecided, since the lowest states are too close to rank with confidence.", "In its magnetic order, a distortion shifts atoms by up to 0.03 Å, which is averaged out in the structure that is given."]}, "run_times": {"this_property": ["r²SCAN single point with electric field gradients, 2 runs (8 atoms, spin-polarised): 73 s (1,728 k-points) and 2.0 min (3,200 k-points) on 16 vCPUs (AMD EPYC).", "r²SCAN single point (8 atoms, 800 k-points, spin-polarised): 2.5 min on 4 vCPUs (AMD EPYC).", "Together these used 61 vCPU-minutes."]}}